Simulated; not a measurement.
{"formula": "InGa2As3", "space_group": "Cc", "property": "point defect", "of": {"defect": "interstitial H"}, "method": {"name": "HSE06 supercell at one k-point, with the atoms held where r²SCAN+rVV10 left them after a search in PBEsol, and corrected for its size", "program": "VASP 6.6.1, with our DFT code for the band gap and the permittivities, and pydefect 0.10.1 for the correction", "known_error": "Hydrogen's levels were 0.09 eV from measured ones on average in eight semiconductors."}, "notes": ["Charges from +1 to −1 were calculated, in a supercell of 48 atoms whose images lie 10.8 Å apart. There, at one mean-value k-point, away from Γ, VASP relaxed eleven defect structures with PBEsol, and then, with r²SCAN+rVV10, the best at each charge that the defect held. A relaxation stops, often at its first step in the second functional, once it is predicted to gain under 4 meV more in the first or 8 meV in the second, and that gain is counted. One that runs out of steps may have up to 50 meV left. The size correction (after Kumagai and Oba) uses a static permittivity of 14.3 to 14.4 by axis.", "Only its likeliest places were calculated, so a lower one may have been missed. Only the nearest neighbours are listed, so longer bonds may be left out."], "caution": "Some of these results are doubtful; see the notes after them.", "structure": {"cell": {"a": 7.085, "b": 12.295, "c": 7.073, "beta": 109.27}, "sites": [["In", "4a", 0, 0.086, 0], ["Ga", "4a", 0.0003, 0.417, -0.0001], ["Ga", "4a", 0.4992, 0.246, -0.0006], ["As", "4a", 0.364, 0.4071, 0.1102], ["As", "4a", 0.3675, 0.2399, 0.6302], ["As", "4a", 0.3918, 0.0817, 0.1321]], "relaxed_in": "r²SCAN+rVV10", "starting_structure": "a calculated one from the Alexandria database"}, "values": {"host_band_gap_eV": 1.01, "stable_charges": [1, -1], "further_charges_may_be_stable": true, "transition_levels": [{"charges": "+1/-1", "above_valence_band_eV": 0.92, "below_conduction_band_eV": 0.08}]}, "ground_state": {"method": "r²SCAN+rVV10", "program": "our DFT code", "energy_above_hull_meV_per_atom": 11, "magnetic_order": "none"}, "notes_on_the_results": {"notes": ["VASP then ran HSE06 on three of the defect's structures and on the perfect cell, with the atoms held. Those are the states that were stable in r²SCAN or might become so, and the hybrid hasn't tested any other charge. The valence-band top is the perfect cell's highest level, moved by r²SCAN's step from its k-point to the true top, and the gap of 1.0 eV is HSE06's by our DFT code.", "As the Fermi level rises through the gap, the defect's charge goes from +1 to −1. (+1/−1) lies 0.92 eV above the valence-band top and 0.08 eV below the conduction-band bottom. It takes more than one electron at once, but there the charge 0 lies 0.08 eV higher by a hydrogen-like estimate, so near that a negative U isn't shown.", "Counting from the valence-band top, the study from r²SCAN+rVV10's energies, in the same gap, has (+1/−1) at 0.79 eV.", "At a charge of +1, it has 1 As at 1.50 Å. At a charge of −1, it has 1 Ga at 1.63 Å.", "The level (+1/−1) lies so near the conduction-band bottom that the charge −1 may not be stable.", "The remaining notes are on the crystal's structure and ground state.", "At its size, the gap in r²SCAN+rVV10 is typically 20 to 40% too narrow, by our tests, and can be under half the real one."]}, "run_times": {"this_property": ["Our DFT code, r²SCAN single point, 2 runs (12 atoms): 11 s (36 k-points) and 29 s (135 k-points) on 4 vCPUs (AMD EPYC).", "Our DFT code, r²SCAN single point with band energies (12 atoms, 100 k-points, bands at 150 k-points): 32 s on 16 vCPUs (AMD EPYC).", "Our DFT code, r²SCAN single point with band energies, 2 runs (12 atoms): 19 s (4×4×4 k-mesh, bands at 4 k-points) and 25 s (100 k-points, bands at 5 k-points) on 4 vCPUs (AMD EPYC).", "Our DFT code, HSE06 single point with band energies (12 atoms, 4×4×4 k-mesh, bands at 2 k-points): 3.1 min on 16 vCPUs (AMD EPYC).", "Our DFT code, r²SCAN DFPT Γ-point phonons, permittivity and Born charges with their ground state (12 atoms, 135 k-points, further k-points of its own for the field's response): 3.8 min on 16 vCPUs (AMD EPYC).", "pydefect, finite-size charge corrections, 17 runs: 2 to 4 s each on 4 vCPUs, summing to 41 s.", "Its runs, timed or not, include those on the perfect crystal, and the semilocal search for the defect's structures."]}}